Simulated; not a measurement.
{"formula": "Zr2Ag2GeSiAs2", "space_group": "P-4m2", "property": "optical response and colour of a metal", "method": {"name": "r²SCAN", "program": "dft", "known_error": "In our tests on 21 metals, its reflectance near 633 nm missed the measured one by 4 percentage points in the median, but by 19 to 28 in copper, TiN and AuAl₂, and in an earlier test by 38 in VN."}, "notes": ["The spectrum is that of independent particles, without local fields or spin–orbit coupling. The free electrons' damping isn't calculated, but taken as 0.1 eV. The transitions between bands are smeared by 0.1 eV, and their lifetimes, which would smooth peaks and dips, are left out.", "A reflectance is a flat surface's at normal incidence, and the colour is that of its mirror reflection in daylight. They and ε are means over polarisations. The film is free-standing and has that mean ε, and the sunlight is AM1.5G. The sphere is far smaller than the wavelength, and a value for a range is a mean over photon energy. The dip is the lowest clear local minimum from 390 to 750 nm, and its place is only rough.", "r²SCAN puts the filled d bands of Ag too high, so any transitions from them begin too low, in a true metal by some tenths of an eV.", "The lowest plasmon is taken as the first energy at which ε₁ rises through zero with an ε₂ under 2, or under 5 if that zero is sharp. The strongest peak of energy loss can lie far higher. Over 8 eV ε₁ often grazes zero, so the plasmon can be many eV wide, and another zero could have counted. Its energy hasn't been tested against measurement."], "structure": {"cell": {"a": 3.764, "c": 10.287}, "sites": [["Zr", "2g", 0, 0.5, 0.2906], ["Ag", "1a", 0, 0, 0], ["Ag", "1b", 0.5, 0.5, 0], ["Ge", "1c", 0.5, 0.5, 0.5], ["Si", "1d", 0, 0, 0.5], ["As", "2g", 0, 0.5, 0.7966]], "relaxed_in": "r²SCAN", "starting_structure": "a calculated one from the Open Quantum Materials Database"}, "values": {"unscreened_plasma_energy_of_free_electrons_eV": 3.62, "least_unscreened_plasma_energy_over_polarisations_eV": 1.67, "polarisation_of_plasmon_and_onset": "across c", "lowest_plasmon_eV": 16.94, "interband_onset_eV": null, "reflectance_percent": {"450 nm": 46, "550 nm": 48, "633 nm": 49, "650 nm": 49}, "permittivity_at_633_nm": {"ε1": 6.7, "ε2": 20}, "dip_in_reflectance": {"wavelength_nm": 450, "reflectance_percent": 46}, "interband_ε2": {"0.5 eV": 27, "0.75 eV": 22, "1 eV": 23, "1.25 eV": 22, "1.5 eV": 23, "2 eV": 20, "3 eV": 17, "5 eV": 12}, "colour_CIELAB": {"L*": 75, "a*": 0, "b*": 2, "C*": 2}, "sunlight_absorbed_by_an_opaque_piece_percent": 48, "daylight_through_a_10_nm_film_percent": 23, "width_of_hyperbolic_range_eV": 0.06, "absorption_of_a_small_sphere_in_water_um2_per_um3": {"400 to 700 nm": 12, "700 to 1350 nm": 4.9}, "mean_interband_ε2_from_800_to_2500_nm": 23}, "ground_state": {"method": "r²SCAN", "program": "dft", "energy_above_hull_meV_per_atom": 104, "magnetic_order": "none"}, "notes_on_the_results": {"notes": ["The free electrons' plasma energy is 3.62 eV (4.3 across c and 1.7 along c). The plasmon is given for light polarised across c, where the crystal conducts best. That polarisation's ε₁ first rises through zero at 0.96 eV, but with an ε₂ of 27 that is too damped to count as a plasmon. The lowest zero that is sharp, or has little loss, is the plasmon at 16.94 eV.", "Up to 8 eV, the mean ε₂ of the transitions between bands has a local peak of 26 at 0.5 eV. For light polarised across c, the ε₂ of the transitions between bands is already over 1 at 0.3 eV, the lowest energy that is looked at, so no onset is given. A clear window, in which it stays under 1 just above the plasmon, is looked for only where the plasmon lies under 5 eV.", "At 633 nm, depending on the polarisation, it reflects 46% across c and 55% along c, a contrast of 9 points.", "The absorption of a small sphere of it in water has no strong, clear peak between 0.5 and 5 eV, but rises to 45 μm² per μm³ by 5 eV. The sphere's plasmon needs ε₁ near −3.5 and a small ε₂.", "From 0.34 eV to 0.40 eV the crystal is hyperbolic: ε₁ is negative for one polarisation and positive for another, and in both larger in size than ε₂. The loss matters least at 0.36 eV, where ε is −81 + 66i across c and 18 + 15i along c. Its lower end is set by the positive ε₁, and just beyond it ε is 15 + 16i along c. Its upper end is set by the negative ε₁, and just beyond it ε is −59 + 59i across c."]}, "run_times": {"this_property": ["r²SCAN single point with independent-particle optics (8 atoms, 384 k-points, 192-point k-mesh for the optics, 110 bands, k·p interpolation between the k-points): 48 s on 4 vCPUs (AMD EPYC)."]}}